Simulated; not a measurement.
{"formula": "Hf3Si2", "space_group": "P4/mbm", "property": "vacancy", "of": {"defect": "Si vacancy", "charge": 0}, "method": {"name": "r²SCAN supercell, relaxed in a fixed cell", "program": "dft", "known_error": "In 25 pure metals the vacancy's energy was 0.3 eV from the measured one on average and up to 1.1 eV off; no alloy or metallic compound was checked, and of magnetic compounds only two oxides, whose O vacancies were 0.3 and 0.9 eV too high."}, "notes": ["It is in a supercell of 60 atoms that repeats every 9.9 Å.", "Its cell was run without spin, so no moment was looked for.", "In the compound the chemical potential of Si is at most its element's, and wherever it is lower, the vacancy costs less by as much.", "The values leave out spin–orbit coupling."], "values": {"formation_energy_with_its_atom_put_in_its_element_eV": 3.6, "the_same_with_no_atom_moved_eV": 3.65, "element_as": "Si (space group Fd-3m)", "change_of_net_moment_muB": null}, "structure": {"cell": {"a": 7.001, "c": 3.658}, "sites": [["Hf", "2a", 0, 0, 0], ["Hf", "4h", 0.1732, 0.6732, 0.5], ["Si", "4g", 0.3764, 0.8764, 0]], "relaxed_in": "r²SCAN", "starting_structure": "a calculated one from the Materials Project"}, "ground_state": {"method": "r²SCAN", "program": "dft", "energy_above_hull_meV_per_atom": 0, "magnetic_order": "none"}, "notes_on_the_results": {"notes": ["Relaxing moves the nearest atoms: 1 Si by 0.02 Å inwards; 8 Hf by 0.01 Å outwards on average.", "A learned potential (PET-OMat) gave DFT its first guess, and found no other low minimum by pushing the atoms around this vacancy."]}, "run_times": {"this_property": ["The learned potential PET-OMat, relaxations of a supercell with a vacancy (59 atoms, 1 defect position): 27 s on 16 vCPUs (AMD EPYC).", "r²SCAN relaxation in a fixed cell, 2 runs (3×3×3 k-mesh, 4 steps): 92 s (60 atoms) and 1.7 min (59 atoms) on 16 vCPUs (AMD EPYC).", "r²SCAN single point, 2 runs (10 atoms): 12 s (162 k-points) and 33 s (768 k-points) on 4 vCPUs (AMD EPYC).", "r²SCAN single point, 2 runs (59 atoms): 77 s (3×3×3 k-mesh) and 3.8 min (128 k-points) on 16 vCPUs (AMD EPYC).", "Together these used 2.4 vCPU-hours.", "Its runs, timed or not, include those on the perfect crystal, but not any shared ones behind its element's energy."]}}